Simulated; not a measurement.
{"formula": "Ce15B8N25", "space_group": "R-3c", "property": "a calculation that gave no result", "of": "the band gap in the modified Becke–Johnson potential, a semilocal stand-in for a hybrid", "method": {"name": "the mBJ potential, starting from the crystal as relaxed in r²SCAN", "program": "VASP 6.6.1", "in_general": "Tran and Blaha's potential (2009) is made for gaps. It is self-consistent on the ground state's structure and magnetic order, without spin–orbit coupling. In our tests against measured gaps, it erred by 0.2 eV without bias for 29 common s–p semiconductors, where r²SCAN was 0.55 too low. mBJ averaged 0.7 too low for wide-gap insulators, 0.4 for empty d shells and 1.3 for copper(I). Open d shells can be far off. VASP gives the potential and its levels, and our own scripts find the band edges."}, "notes": ["Its times may leave out other runs that it had begun."], "structure": {"cell": {"a": 14.226, "c": 20.911}, "sites": [["Ce", "18e", 0.1501, 0, 0.25], ["Ce", "36f", 0.0019, 0.2612, 0.8376], ["Ce", "36f", 0.0182, 0.1605, 0.0705], ["B", "12c", 0, 0, 0.1653], ["B", "36f", 0.0257, 0.4637, 0.6266], ["N", "6b", 0, 0, 0], ["N", "36f", -0.0006, 0.2074, 0.9541], ["N", "36f", 0.0083, 0.4834, 0.4218], ["N", "36f", 0.0191, 0.1096, 0.8328], ["N", "36f", 0.0488, 0.4549, 0.8216]], "relaxed_in": "r²SCAN", "starting_structure": "a measured one from the Crystallography Open Database"}, "notes_on_the_results": {"notes": ["It was stopped before it finished."]}, "run_times": {"this_calculation": ["VASP, mBJ ground state and band-edge search, including its r²SCAN start, unfinished (96 atoms, 3×3×3 k-mesh, spin-polarised): 13 h on 60 vCPUs (AMD EPYC)."]}}